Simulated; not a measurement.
{"series": "the step H in the O vacancy → the vacancy + H on a nearby anion, in a cell of charge +1, at the O vacancy of amorphous Al₂O₃ in a stack of Al₂O₃ on GaN(0001), by its depth at interface 1, the Ga face, (0001), of GaN under Al₂O₃", "what_changes": "its depth, and with it the local bonds and strain, which differ from site to site", "about": "These values are gathered from the members' own records, and the series may have further members that aren't given here. A pair of members is compared in the methods that have both. The methods disagree on it if two put it in opposite orders, each by more than any stated margin, and it's otherwise too close to tell if one is within that margin. Signs are counted likewise. A percentage is null where the mean size is within the margin. Agreement between methods doesn't show that they're right.", "quantities": [{"quantity": "the barrier from the start, in eV", "methods_and_checks": ["Plane-wave PAW DFT, with waves that fade out about a cutoff of 510 eV and end at 561, the one k-point (¼, ¼, ¼) and 0.01 eV of Gaussian smearing. A learned potential proposed each route, and r²SCAN and HSE06 each relaxed its ends and its elastic band, unless a member's note says otherwise. The other hybrids are single points on HSE06's path, and the other functionals on r²SCAN's. Each member has its own lowest route, so the partner atoms can differ, as well as what the series changes. A route has a start and an end. Each is this route's own local minimum, with the reactants or the products side by side, and their lowest form can lie well under it. Against 10 measured activation energies of H₂'s reaction with dangling bonds and of the H's loss, with zero-point terms, HSE06 was 0.35 eV off on average (16% of their size). That missed our marks, but beat predicting no change between like cases. The others' mean misses were: HISS 0.36 eV (17%), r²SCAN 0.39 eV (18%). At the Si and Ge of a channel, its barriers counted from H₂ in the gas were on average 0.33 eV too low (21%), and its energies to free an H atom 0.48 eV too high (18%). Some of the measured barriers count from H₂ dissolved in the oxide, which could move that first error by 0.1 eV (6%) either way. Those are all in Si, SiGe, SiC or SiO₂, and no other material's, passivant's or step's energy was checked. On Al₂O₃ on GaN(0001): The disorder of so small a cell leaves a built-in field of about 0.9 V/nm in the film, in HSE06, which shifts its levels with depth. The Al₂O₃ has partly ordered, following the crystal, with its O in five planes, so it is no true glass, though its band edges are taken as the glass's."], "members": [{"member": "at a depth of 0.8 Å (O157, which was bonded to two Al and one Ga)", "note": "In r²SCAN another route's end, with the products placed otherwise, lies 0.67 eV under this one's, so the barrier from there is that much higher.", "HSE06": 2.41, "HISS": 2.6, "r²SCAN": 2.48}, {"member": "at a depth of 1.1 Å (O154, which was bonded to two Al and one Ga)", "HSE06": 1.9, "HISS": 2.17, "r²SCAN": 1.89}, {"member": "at a depth of 2.7 Å (O206, which was bonded to three Al)", "HSE06": 2.1, "HISS": 2.34, "r²SCAN": 2.15}, {"member": "at a depth of 4.8 Å (O207, which was bonded to three Al)", "HSE06": 2.03, "HISS": 2.32, "r²SCAN": 2.05}], "agreement": {"margin": 0.05, "all methods": {"on_each_member's_sign": {"agree": 4, "disagree": 0}, "on_each_pair's_order": {"agree": 5, "disagree": 0, "too_close_to_tell": 1}}, "HISS against HSE06": {"on_each_member's_sign": {"agree": 4, "disagree": 0}, "on_each_pair's_order": {"agree": 5, "disagree": 0, "too_close_to_tell": 1}, "mean_difference": 0.247, "mean_absolute_difference_as_percent_of_the_mean_size": 11.7, "mean_absolute_difference_in_changes_between_members_as_percent_of_their_mean_size": 20.6}, "r²SCAN against HSE06": {"on_each_member's_sign": {"agree": 4, "disagree": 0}, "on_each_pair's_order": {"agree": 6, "disagree": 0}, "mean_difference": 0.0325, "mean_absolute_difference_as_percent_of_the_mean_size": 1.8, "mean_absolute_difference_in_changes_between_members_as_percent_of_their_mean_size": 16.9}}}, {"quantity": "the reverse barrier, in eV", "methods_and_checks": ["Plane-wave PAW DFT, with waves that fade out about a cutoff of 510 eV and end at 561, the one k-point (¼, ¼, ¼) and 0.01 eV of Gaussian smearing. A learned potential proposed each route, and r²SCAN and HSE06 each relaxed its ends and its elastic band, unless a member's note says otherwise. The other hybrids are single points on HSE06's path, and the other functionals on r²SCAN's. Each member has its own lowest route, so the partner atoms can differ, as well as what the series changes. A route has a start and an end. Each is this route's own local minimum, with the reactants or the products side by side, and their lowest form can lie well under it. Against 10 measured activation energies of H₂'s reaction with dangling bonds and of the H's loss, with zero-point terms, HSE06 was 0.35 eV off on average (16% of their size). That missed our marks, but beat predicting no change between like cases. The others' mean misses were: HISS 0.36 eV (17%), r²SCAN 0.39 eV (18%). At the Si and Ge of a channel, its barriers counted from H₂ in the gas were on average 0.33 eV too low (21%), and its energies to free an H atom 0.48 eV too high (18%). Some of the measured barriers count from H₂ dissolved in the oxide, which could move that first error by 0.1 eV (6%) either way. Those are all in Si, SiGe, SiC or SiO₂, and no other material's, passivant's or step's energy was checked. On Al₂O₃ on GaN(0001): The disorder of so small a cell leaves a built-in field of about 0.9 V/nm in the film, in HSE06, which shifts its levels with depth. The Al₂O₃ has partly ordered, following the crystal, with its O in five planes, so it is no true glass, though its band edges are taken as the glass's."], "members": [{"member": "at a depth of 0.8 Å (O157, which was bonded to two Al and one Ga)", "note": "In r²SCAN another route's end, with the products placed otherwise, lies 0.67 eV under this one's, so the barrier from there is that much higher.", "HSE06": 0.74, "HISS": 0.81, "r²SCAN": 0.63}, {"member": "at a depth of 1.1 Å (O154, which was bonded to two Al and one Ga)", "HSE06": 0.69, "HISS": 0.76, "r²SCAN": 0.62}, {"member": "at a depth of 2.7 Å (O206, which was bonded to three Al)", "HSE06": 0.64, "HISS": 0.79, "r²SCAN": 0.48}, {"member": "at a depth of 4.8 Å (O207, which was bonded to three Al)", "HSE06": 1.28, "HISS": 1.41, "r²SCAN": 1.12}], "agreement": {"margin": 0.05, "all methods": {"on_each_member's_sign": {"agree": 4, "disagree": 0}, "on_each_pair's_order": {"agree": 3, "disagree": 0, "too_close_to_tell": 3}}, "HISS against HSE06": {"on_each_member's_sign": {"agree": 4, "disagree": 0}, "on_each_pair's_order": {"agree": 3, "disagree": 0, "too_close_to_tell": 3}, "mean_difference": 0.105, "mean_absolute_difference_as_percent_of_the_mean_size": 12.5, "mean_absolute_difference_in_changes_between_members_as_percent_of_their_mean_size": 15.2}, "r²SCAN against HSE06": {"on_each_member's_sign": {"agree": 4, "disagree": 0}, "on_each_pair's_order": {"agree": 4, "disagree": 0, "too_close_to_tell": 2}, "mean_difference": -0.125, "mean_absolute_difference_as_percent_of_the_mean_size": 14.9, "mean_absolute_difference_in_changes_between_members_as_percent_of_their_mean_size": 16.2}}}, {"quantity": "the reaction energy, in eV", "methods_and_checks": ["Plane-wave PAW DFT, with waves that fade out about a cutoff of 510 eV and end at 561, the one k-point (¼, ¼, ¼) and 0.01 eV of Gaussian smearing. A learned potential proposed each route, and r²SCAN and HSE06 each relaxed its ends and its elastic band, unless a member's note says otherwise. The other hybrids are single points on HSE06's path, and the other functionals on r²SCAN's. Each member has its own lowest route, so the partner atoms can differ, as well as what the series changes. A route has a start and an end. Each is this route's own local minimum, with the reactants or the products side by side, and their lowest form can lie well under it. Against 10 measured activation energies of H₂'s reaction with dangling bonds and of the H's loss, with zero-point terms, HSE06 was 0.35 eV off on average (16% of their size). That missed our marks, but beat predicting no change between like cases. The others' mean misses were: HISS 0.36 eV (17%), r²SCAN 0.39 eV (18%). At the Si and Ge of a channel, its barriers counted from H₂ in the gas were on average 0.33 eV too low (21%), and its energies to free an H atom 0.48 eV too high (18%). Some of the measured barriers count from H₂ dissolved in the oxide, which could move that first error by 0.1 eV (6%) either way. Those are all in Si, SiGe, SiC or SiO₂, and no other material's, passivant's or step's energy was checked. On Al₂O₃ on GaN(0001): The disorder of so small a cell leaves a built-in field of about 0.9 V/nm in the film, in HSE06, which shifts its levels with depth. The Al₂O₃ has partly ordered, following the crystal, with its O in five planes, so it is no true glass, though its band edges are taken as the glass's."], "members": [{"member": "at a depth of 0.8 Å (O157, which was bonded to two Al and one Ga)", "note": "In r²SCAN another route's end, with the products placed otherwise, lies 0.67 eV under this one's, so the barrier from there is that much higher.", "HSE06": 1.67, "HISS": 1.78, "r²SCAN": 1.85}, {"member": "at a depth of 1.1 Å (O154, which was bonded to two Al and one Ga)", "HSE06": 1.2, "HISS": 1.41, "r²SCAN": 1.26}, {"member": "at a depth of 2.7 Å (O206, which was bonded to three Al)", "HSE06": 1.47, "HISS": 1.55, "r²SCAN": 1.67}, {"member": "at a depth of 4.8 Å (O207, which was bonded to three Al)", "HSE06": 0.75, "HISS": 0.91, "r²SCAN": 0.94}], "agreement": {"margin": 0.05, "all methods": {"on_each_member's_sign": {"agree": 4, "disagree": 0}, "on_each_pair's_order": {"agree": 6, "disagree": 0}}, "HISS against HSE06": {"on_each_member's_sign": {"agree": 4, "disagree": 0}, "on_each_pair's_order": {"agree": 6, "disagree": 0}, "mean_difference": 0.14, "mean_absolute_difference_as_percent_of_the_mean_size": 11.0, "mean_absolute_difference_in_changes_between_members_as_percent_of_their_mean_size": 14.5}, "r²SCAN against HSE06": {"on_each_member's_sign": {"agree": 4, "disagree": 0}, "on_each_pair's_order": {"agree": 6, "disagree": 0}, "mean_difference": 0.158, "mean_absolute_difference_as_percent_of_the_mean_size": 12.4, "mean_absolute_difference_in_changes_between_members_as_percent_of_their_mean_size": 14.2}}}]}